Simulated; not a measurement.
{"conductor": "Ru (hcp)", "grain_boundary": "asymmetric 86° boundary (8 -9 1 5)/(4 -3 -1 -15)", "guest": "C", "series": ["C at the asymmetric 86° boundary (8 -9 1 5)/(4 -3 -1 -15) of Ru (hcp)", "7.72 guests per nm² at the asymmetric 86° boundary (8 -9 1 5)/(4 -3 -1 -15) of Ru (hcp)"], "method_of_the_energies": "Plane-wave PAW DFT in our DFT code, at 0 K, without vibrations or spin–orbit coupling. The periodic cell has 246 atoms, and two boundaries about 16 Å apart, which an inversion makes alike. r²SCAN relaxed its atoms (to 0.015 eV/Å, on a coarser mesh, and without the program's test for saddles) and its third vector. The energies are single points on a mesh of 20 k-points in the whole zone, in a single layer along the normal, with a Gaussian smearing of 0.15 eV extrapolated to none, and with the search for lower electronic states on. Those in PBEsol and RPBE are on r²SCAN's structures, scaled evenly to each method's own bulk volume. The plane waves fade out smoothly around 540 eV in r²SCAN, 510 eV in PBEsol and 510 eV in RPBE. The segregation energy is the mean cost of moving a guest to the boundary from the perfect crystal, so a negative one favours the boundary. In the perfect crystal the guest has the lowest of 3 forms that r²SCAN relaxed, in holes that a learned potential proposed or in an atom's place. That cell is fixed, and has 144 sites and 66 k-points. Any of the host's atoms that are gained or lost count at the bulk's energy. The clean boundary has the same cutoffs and k-points.", "method_of_the_resistance": "Landauer transmission at zero bias between two semi-infinite perfect crystals, from plane-wave PAW DFT in our DFT code, in r²SCAN, PBEsol and LAK (the meta-GGA of Lebeda, Aschebrock and Kümmel), all on one structure. The junction's potential comes from a slab of 356 atoms, with about 15 Å or more of each crystal, k-points that span 38 Å or more, a Gaussian smearing of 0.1 eV and no search for lower electronic states. Each crystal's potential comes from a bulk run of its own. The plane waves fade out smoothly around 540 eV in r²SCAN, 510 eV in PBEsol and 570 eV in LAK. The conductance per area, G, is averaged over the electrons' energies at 300 K, with the atoms at rest, and is summed over 52 inequivalent k-points in r²SCAN, on a fixed mesh of 10×10. With G₁ and G₂ the perfect crystals' ballistic conductances, the specific resistance is 1/G − (1/G₁ + 1/G₂)/2, a formula that takes the arriving electrons' directions to be randomised. 1 fΩ m² is 10⁻¹⁵ Ω m². The junction is one boundary of the periodic cell, cut midway to the next on each side, and not relaxed again. The program's second, refined self-consistent run was left out.", "structure_found_by": "The clean boundary is the lowest that r²SCAN relaxed after a search on learned potentials. Each of its repeats was given 8 guests. 2 independent searches, and one more from their best, made 4,723 trials on the learned NEP89 and PET-MAD-XS, many with annealing, that varied the guests' places and the host's atoms. The learned PET-MAD ranked the best, and another learned potential annealed the lowest again. r²SCAN relaxed 11 candidates, and this is the lowest that ended soundly, as the relaxation's mesh ranked them. No larger repeat was tried, and the search kept the boundary to a layer about 10 Å thick. The host could rebuild, so the added resistance includes any change of the host's own form, and the segregation energy any gain that the clean boundary's search had missed.", "tests": "For three lone O and C atoms at such boundaries in Ru and Cu, finer meshes at the boundary changed the segregation energy by at most 0.025 eV (2.5%). A finer sum over k-points, with 15 Å of each crystal in place of 11, changed the added resistance by at most 3% of itself. Thicker grains weren't tested with a guest. Without one, grains about 1.7 times as thick changed the resistance by 7% in MoSi2, by 4% in Cu and by under 2% in seven other conductors. On 15 ordered grain boundaries in 11 conductors, 25 Å of each crystal in the slab changed the resistance by at most 0.5%. As a second code, SIESTA with TBtrans repeated 21 of our smaller general boundaries and faults in PBEsol, on the same structures and by the same formula. Of those, 9 had guests, and all were drawn at random. Our DFT code's whole resistance differed from SIESTA's by a median 0.9%, and by at most 19%.", "lab_check": "We found no usable measurement of what a known amount of an impurity adds to a boundary's resistance. On elemental metals' clean boundaries this method missed its lab check, as in earlier studies, since real polycrystals resisted up to several times as much. These energies haven't been compared with measurements.", "geometry": {"chosen": "At random, from the boundaries with unlike planes on the two sides that fit a small periodic cell, are turned by over 15° and lie over 10° from a symmetric one. It stands for a general boundary, but isn't a draw from a real film's.", "lower grain": {"plane": "(8 -9 1 5)", "along_x": "[0 -1 1 -2]"}, "upper grain": {"plane": "(4 -3 -1 -15)", "along_x": "[-2 -5 7 0]"}, "disorientation_deg": 86, "that_smallest_equivalent_rotation's_axis_from_the_boundary's_normal_deg": 52, "largest_strain_of_either_grain_in_the_plane_percent": 0.14, "r²SCAN_lattice_constants_A": [2.704, 2.704, 4.262]}, "doubts": ["Some of these results are doubtful; see the notes after them."], "guests_per_nm2": 7.72, "segregation_energy_eV": {"r²SCAN": -1.38, "PBEsol": -1.41, "RPBE": -1.19}, "resistance": {"r²SCAN": {"specific_resistance_fOhm_m2": 0.858, "conductance_per_fOhm_m2": 0.6813, "perfect_crystal's_ballistic_conductance_per_fOhm_m2": {"lower grain": 1.53, "upper grain": 1.76}, "percent_of_channels_reflected": {"lower grain": 55.6, "upper grain": 61.3}, "percent_that_must_reflect_for_want_of_a_channel_at_the_same_wavevector_of_this_cell": {"lower grain": 0.0, "upper grain": 13.0}, "change_in_the_resistance_on_every_other_k_point_percent": -0.1}, "PBEsol": {"specific_resistance_fOhm_m2": 0.858, "conductance_per_fOhm_m2": 0.6799, "perfect_crystal's_ballistic_conductance_per_fOhm_m2": {"lower grain": 1.53, "upper grain": 1.75}, "percent_of_channels_reflected": {"lower grain": 55.5, "upper grain": 61.2}, "percent_that_must_reflect_for_want_of_a_channel_at_the_same_wavevector_of_this_cell": {"lower grain": 0.0, "upper grain": 13.0}, "change_in_the_resistance_on_every_other_k_point_percent": -0.1}, "LAK": {"specific_resistance_fOhm_m2": 0.866, "conductance_per_fOhm_m2": 0.6784, "perfect_crystal's_ballistic_conductance_per_fOhm_m2": {"lower grain": 1.54, "upper grain": 1.77}, "percent_of_channels_reflected": {"lower grain": 55.8, "upper grain": 61.6}, "percent_that_must_reflect_for_want_of_a_channel_at_the_same_wavevector_of_this_cell": {"lower grain": 0.0, "upper grain": 13.0}, "change_in_the_resistance_on_every_other_k_point_percent": 0.0}}, "its_range_across_methods_as_percent_of_their_mean": 0.9, "resistivity_that_one_such_boundary_across_a_line_every_10_nm_would_add_uOhm_cm": {"r²SCAN": 8.58, "PBEsol": 8.58, "LAK": 8.66}, "the_clean_boundary": {"r²SCAN_energy_J_m2": 2.27, "specific_resistance_fOhm_m2": {"r²SCAN": 0.814, "PBEsol": 0.816, "LAK": 0.822}}, "added_resistance": {"fOhm_m2": {"r²SCAN": 0.044, "PBEsol": 0.042, "LAK": 0.044}, "as_percent_of_the_clean": {"r²SCAN": 5.4, "PBEsol": 5.2, "LAK": 5.3}, "agreement": "Every method has the resistance rise.", "fOhm_m2_on_every_other_k_point": {"r²SCAN": 0.038, "PBEsol": 0.036, "LAK": 0.037}}, "the_boundary": {"about": "In r²SCAN, against the perfect crystal with as many atoms. An atom is disturbed if its dozen or so nearest neighbours lie, as a root mean square, over 0.26 Å from their places on either side. Those counts, the distances and the holes are of the host's atoms alone. A guest's neighbours reach to 1.25 times its shortest bond to another element, allowing for the atoms' sizes.", "guests": [{"height_over_the_boundary's_plane_A": -1.3, "neighbours_A": [["Ru", 1.98], ["Ru", 1.98], ["Ru", 2.03], ["Ru", 2.03]], "Voronoi_volume_A3": 10.6, "Bader_charge_e": -0.75}, {"height_over_the_boundary's_plane_A": 1.2, "neighbours_A": [["Ru", 2.03], ["Ru", 2.06], ["Ru", 2.09], ["Ru", 2.09], ["Ru", 2.11]], "Voronoi_volume_A3": 10.7, "Bader_charge_e": -0.8}, {"height_over_the_boundary's_plane_A": -0.5, "neighbours_A": [["Ru", 2.07], ["Ru", 2.08], ["Ru", 2.1], ["Ru", 2.15], ["Ru", 2.22], ["Ru", 2.29], ["Ru", 2.32]], "Voronoi_volume_A3": 9.4, "Bader_charge_e": -0.87}, {"height_over_the_boundary's_plane_A": 0.0, "neighbours_A": [["Ru", 2.05], ["Ru", 2.08], ["Ru", 2.11], ["Ru", 2.17], ["Ru", 2.2], ["Ru", 2.22]], "Voronoi_volume_A3": 10.4, "Bader_charge_e": -0.85}, {"height_over_the_boundary's_plane_A": 0.2, "neighbours_A": [["Ru", 2.13], ["Ru", 2.14], ["Ru", 2.16], ["Ru", 2.17], ["Ru", 2.17], ["Ru", 2.2]], "Voronoi_volume_A3": 10.6, "Bader_charge_e": -0.83}, {"height_over_the_boundary's_plane_A": 1.1, "neighbours_A": [["Ru", 1.97], ["Ru", 2.0], ["Ru", 2.02], ["Ru", 2.03]], "Voronoi_volume_A3": 10.1, "Bader_charge_e": -0.72}, {"height_over_the_boundary's_plane_A": -1.4, "neighbours_A": [["Ru", 1.94], ["Ru", 1.99], ["Ru", 2.09], ["Ru", 2.16], ["Ru", 2.22]], "Voronoi_volume_A3": 10.2, "Bader_charge_e": -0.78}, {"height_over_the_boundary's_plane_A": -2.1, "neighbours_A": [["Ru", 1.97], ["Ru", 2.03], ["Ru", 2.05], ["Ru", 2.09], ["Ru", 2.18]], "Voronoi_volume_A3": 10.0, "Bader_charge_e": -0.78}], "the_guest_in_the_bulk": {"sort": "an added atom", "neighbours_A": [["Ru", 2.0], ["Ru", 2.0], ["Ru", 2.0], ["Ru", 2.0], ["Ru", 2.0], ["Ru", 2.0]], "Voronoi_volume_A3": 8.0, "Bader_charge_e": -0.9}, "host's_atoms_gained_by_each_repeat": -1, "with_the_guests": {"repeat's_area_A2": 103.6, "excess_volume_A3_per_A2": 0.63, "disturbed_atoms_per_nm2": 39.6, "thickness_of_their_layer_A": 6.9, "change_in_pairs_within_3.24_A_per_nm2": {"Ru–Ru": -26.1}, "shortest_distances_A": {"Ru–Ru": {"here": 2.39, "in_the_bulk": 2.64}}, "roomiest_hole's_distance_to_its_atoms_A": {"here": 2.18, "in_the_bulk": 1.89}}, "clean": {"repeat's_area_A2": 103.6, "excess_volume_A3_per_A2": 0.33, "disturbed_atoms_per_nm2": 38.6, "thickness_of_their_layer_A": 6.7, "change_in_pairs_within_3.24_A_per_nm2": {"Ru–Ru": -19.3}, "shortest_distances_A": {"Ru–Ru": {"here": 2.38, "in_the_bulk": 2.64}}, "roomiest_hole's_distance_to_its_atoms_A": {"here": 2.19, "in_the_bulk": 1.89}}}, "structure": {"repeat_in_the_plane_A": [[9.7382, 0.0, 0.0], [0.3638, 10.6345, 0.0]], "lower_crystal": {"fills_the_heights_below_A": -0.13, "vectors_A": [[9.7382, 0.0, 0.0], [0.3638, 10.6345, 0.0], [1.1266, -2.4437, 0.2608]], "atoms_A": [["Ru", 5.617, 1.09, -0.022], ["Ru", 4.123, 0.629, 2.108]]}, "atoms_between_A": [["Ru", 5.619, 1.087, -0.026], ["Ru", 4.483, 9.548, 0.026], ["Ru", 7.106, 9.282, 0.242], ["Ru", 5.612, 7.104, 0.285], ["Ru", 8.232, 6.836, 0.5], ["Ru", 6.74, 4.655, 0.547], ["Ru", 9.362, 4.39, 0.753], ["Ru", 7.866, 2.213, 0.803], ["Ru", 0.75, 1.949, 1.02], ["Ru", 9.351, 10.405, 1.059], ["Ru", 2.231, 10.139, 1.286], ["Ru", 0.738, 7.96, 1.32], ["Ru", 3.363, 7.699, 1.549], ["Ru", 1.874, 5.519, 1.582], ["Ru", 4.496, 5.248, 1.798], ["Ru", 3.002, 3.074, 1.854], ["Ru", 5.62, 2.802, 2.052], ["Ru", 4.122, 0.627, 2.113], ["Ru", 6.743, 0.371, 2.318], ["Ru", 5.611, 8.829, 2.371], ["Ru", 8.231, 8.558, 2.584], ["Ru", 6.737, 6.378, 2.628], ["Ru", 9.364, 6.105, 2.845], ["Ru", 7.856, 3.934, 2.868], ["Ru", 0.754, 3.676, 3.107], ["Ru", 9.007, 1.485, 3.174], ["Ru", 1.904, 1.228, 3.385], ["Ru", 0.752, 9.692, 3.454], ["Ru", 3.373, 9.422, 3.655], ["Ru", 1.864, 7.265, 3.687], ["Ru", 4.488, 6.983, 3.871], ["Ru", 3.0, 4.797, 3.911], ["Ru", 5.617, 4.513, 4.143], ["Ru", 4.135, 2.334, 4.189], ["Ru", 6.745, 2.081, 4.405], ["Ru", 5.607, 10.546, 4.46], ["Ru", 8.217, 10.289, 4.662], ["Ru", 6.748, 8.088, 4.723], ["Ru", 9.343, 7.803, 4.923], ["Ru", 7.865, 5.633, 4.979], ["Ru", 0.764, 5.418, 5.181], ["Ru", 8.991, 3.247, 5.233], ["Ru", 1.874, 2.965, 5.45], ["Ru", 0.384, 0.757, 5.449], ["Ru", 1.824, 8.964, 5.764], ["Ru", 2.988, 0.493, 5.779], ["Ru", 2.98, 6.481, 5.99], ["Ru", 4.477, 8.656, 5.994], ["Ru", 5.614, 6.195, 6.168], ["Ru", 4.108, 4.019, 6.295], ["Ru", 6.753, 3.768, 6.498], ["Ru", 5.263, 1.623, 6.592], ["Ru", 7.923, 1.364, 6.715], ["Ru", 6.653, 9.857, 6.837], ["C", 0.43, 3.183, 6.886], ["Ru", 9.248, 9.514, 6.909], ["Ru", 7.837, 7.371, 7.045], ["Ru", 0.753, 7.182, 7.328], ["Ru", 8.975, 4.944, 7.355], ["C", 3.593, 7.756, 7.535], ["C", 2.29, 0.346, 7.675], ["Ru", 1.805, 4.533, 7.691], ["Ru", 2.993, 2.233, 7.964], ["Ru", 4.058, 5.763, 8.217], ["Ru", 4.407, 10.324, 8.304], ["Ru", 5.627, 7.95, 8.401], ["Ru", 0.312, 1.935, 8.407], ["C", 8.655, 0.392, 8.423], ["Ru", 6.641, 5.435, 8.463], ["Ru", 1.293, 9.88, 8.597], ["Ru", 5.222, 3.368, 8.638], ["Ru", 6.544, 0.978, 8.794], ["C", 0.603, 5.683, 8.934], ["Ru", 7.841, 3.217, 9.029], ["Ru", 7.981, 9.088, 9.071], ["C", 3.282, 4.031, 9.199], ["Ru", 2.938, 7.988, 9.347], ["Ru", 0.269, 7.507, 9.805], ["C", 5.578, 8.941, 10.103], ["C", 9.605, 2.985, 10.127], ["Ru", 4.415, 1.522, 10.161], ["Ru", 7.493, 6.871, 10.174], ["Ru", 1.943, 0.963, 10.287], ["Ru", 2.249, 5.563, 10.335], ["Ru", 8.893, 0.363, 10.476], ["Ru", 4.88, 6.212, 10.481], ["Ru", 9.284, 4.994, 10.622], ["Ru", 6.664, 10.436, 10.924], ["Ru", 4.031, 9.804, 11.025], ["Ru", 6.66, 4.402, 11.033], ["Ru", 4.057, 3.84, 11.205], ["Ru", 1.451, 9.266, 11.23], ["Ru", 1.429, 3.19, 11.526], ["Ru", 8.586, 8.709, 11.615], ["Ru", 8.514, 2.616, 11.804], ["Ru", 5.949, 8.047, 11.89], ["Ru", 3.282, 7.43, 12.069], ["Ru", 5.951, 2.087, 12.157], ["Ru", 0.704, 6.85, 12.328], ["Ru", 3.313, 1.425, 12.421], ["Ru", 7.819, 6.232, 12.613], ["Ru", 0.697, 0.832, 12.622], ["Ru", 5.18, 5.65, 12.92], ["Ru", 7.819, 0.27, 12.932], ["Ru", 2.546, 5.059, 13.008], ["Ru", 5.526, 10.288, 13.24], ["Ru", 9.68, 4.481, 13.315], ["Ru", 2.928, 9.687, 13.434], ["Ru", 7.056, 3.894, 13.623], ["Ru", 0.323, 9.1, 13.703], ["Ru", 4.435, 3.292, 13.897], ["Ru", 7.449, 8.506, 13.971], ["Ru", 1.8, 2.694, 14.113], ["Ru", 4.785, 7.898, 14.223], ["Ru", 8.933, 2.108, 14.427], ["Ru", 2.184, 7.304, 14.441], ["Ru", 9.308, 6.706, 14.692], ["Ru", 6.3, 1.509, 14.693], ["Ru", 3.683, 0.907, 14.98], ["Ru", 6.678, 6.131, 14.991], ["Ru", 1.066, 0.309, 15.193], ["Ru", 4.038, 5.511, 15.225], ["Ru", 1.436, 4.939, 15.473], ["Ru", 8.548, 10.352, 15.482]], "upper_crystal": {"fills_the_heights_above_A": 15.614, "vectors_A": [[-9.7382, 0.0, 0.0], [-0.3638, -10.6345, 0.0], [-2.6212, -0.5951, 0.2604]], "atoms_A": [["Ru", -1.187, 4.337, 15.766], ["Ru", -0.81, 2.095, 14.42]]}}, "notes_on_the_results": {"doubts": ["The host has changed its form, which the added resistance includes. With the guests taken out again, r²SCAN relaxes it to 0.72 eV a repeat above the clean form, where it has 0.743 fΩ m² against the clean form's 0.814.", "Fewer than two of the independent searches ended on a form that r²SCAN puts within 0.03 J/m² of this one, so a lower one may well exist."]}, "run_times": ["search for the boundary's low forms, on the learned potentials NEP89, PET-MAD-XS and PET-MAD, 3 runs: 3,829 to 4,052 s each on 32 vCPUs (AMD EPYC, Intel Xeon).", "anneals by molecular dynamics, and relaxations with a learned potential, and not DFT (246 atoms): 931 s on one shared H100.", "r²SCAN relaxation of a form of the boundary, in our DFT code, 11 runs (246 atoms): 23 to 48 s each on one H100.", "r²SCAN single points of the grains' perfect crystals, in our DFT code, 2 runs (2 atoms): 8 to 21 s each on one H200.", "r²SCAN relaxation of the clean boundary, in our DFT code (232 atoms): 12 s on one H200.", "relaxations of the guest in the perfect crystal's holes, on the learned potential PET-MAD (145 atoms): 63 s on 16 vCPUs (Intel Xeon).", "r²SCAN relaxation of the guest in the perfect crystal, in our DFT code, 3 runs (144 to 145 atoms): 190 to 307 s each on 16 vCPUs (AMD EPYC).", "r²SCAN single point of the perfect supercell, in our DFT code (144 atoms): 56 s on 16 vCPUs (AMD EPYC).", "r²SCAN single point of the guest in the perfect crystal, in our DFT code (145 atoms): 96 s on one H200.", "r²SCAN single point of the perfect supercell, in our DFT code (144 atoms): 72 s on one H200.", "PBEsol relaxation of the bulk, in our DFT code (2 atoms): 8 s on 16 vCPUs (AMD EPYC).", "PBEsol single point of the guest in the perfect crystal, in our DFT code (145 atoms): 54 s on one H200.", "PBEsol single point of the perfect supercell, in our DFT code (144 atoms): 40 s on one H200.", "RPBE relaxation of the bulk, in our DFT code (2 atoms): 9 s on 16 vCPUs (AMD EPYC).", "RPBE single point of the guest in the perfect crystal, in our DFT code (145 atoms): 67 s on one H200.", "RPBE single point of the perfect supercell, in our DFT code (144 atoms): 44 s on one H200.", "r²SCAN single point of the bicrystal with its guests, in our DFT code (246 atoms): 188 s on one H100.", "PBEsol single point of the bicrystal with its guests, in our DFT code (246 atoms): 113 s on one H100.", "PBEsol single points of the grains' perfect crystals, in our DFT code (2 atoms): 9 s on one H200.", "RPBE single point of the bicrystal with its guests, in our DFT code (246 atoms): 55 s on one H100.", "RPBE single points of the grains' perfect crystals, in our DFT code (2 atoms): 10 s on one H200.", "r²SCAN single point of the bicrystal, in our DFT code (232 atoms): 176 s on one H200.", "PBEsol single point of the bicrystal, in our DFT code (232 atoms): 81 s on one H200.", "RPBE single point of the bicrystal, in our DFT code (232 atoms): 50 s on one H200.", "r²SCAN transmission in our DFT code, 2 runs (348 to 356 atoms): 367 to 399 s each on one H100.", "PBEsol transmission in our DFT code (356 atoms): 339 s on one H100.", "LAK transmission in our DFT code (356 atoms): 440 s on one H100.", "r²SCAN transmission in our DFT code (349 atoms): 325 s on one H200.", "PBEsol transmission in our DFT code (349 atoms): 302 s on one H200.", "LAK transmission in our DFT code (349 atoms): 375 s on one H200.", "r²SCAN relaxation of the boundary with its guests taken out again, in our DFT code (230 atoms): 35 s on one H100."]}